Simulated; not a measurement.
{"formula": "C14H12MnN2O4S", "space_group": "P-1", "property": "magnetic ordering temperature, exchange couplings and magnons", "method": {"name": "r²SCAN+rVV10 fit to collinear orders' energies, with a classical Monte Carlo", "program": "The DFT code and UppASD 6.0.2", "known_error": "On insulators in our tests, it came within a quarter of the measured ordering temperature for 8 of 17, and was mostly too high."}, "notes": ["The couplings are from the energies of collinear orders, with the relaxed crystal held. 11 runs were made, in cells of up to 136 atoms. The k-meshes have 12 to 18 points.", "The Curie–Weiss temperature is much rougher than an ordering temperature, and can have the wrong sign where couplings compete.", "A coupling's neighbours are the number of such pairs that an atom of its first site has, on average.", "With the same couplings, quantum spins S would have mean-field and Curie–Weiss temperatures (S + 1)/S times as large as these classical ones.", "For Cr, Mn, Fe and Ni, r²SCAN's couplings are about 1.2 to 2.2 times too strong (judging by Alaei et al., arXiv:2504.15764). Classical spins order too low, which partly hides that in the temperature.", "The remaining notes are on the crystal's structure and ground state.", "Without a U, the gap in r²SCAN+rVV10 of a compound with moments on an open d shell can be several times too narrow.", "r²SCAN+rVV10 can choose the wrong magnetic order, or give one to a crystal that really has none."], "values": {"neel_temperature_K": null, "mean_field_temperature_K": null, "curie_weiss_temperature_K": -62, "model_keeps_the_order": true, "magnon_bandwidth_meV": null, "mean_spins_with_what_they_induce_μB": {"Mn": 5.0}, "chief_couplings": [{"pair": "Mn–Mn", "distance_Å": 3.51, "neighbours": 1, "spins": "opposed", "J_meV": -15.8}, {"pair": "Mn–Mn", "distance_Å": 7.23, "neighbours": 1, "spins": "opposed", "J_meV": -0.05}, {"pair": "Mn–Mn", "distance_Å": 7.77, "neighbours": 1, "spins": "opposed", "J_meV": -0.07}]}, "structure": {"cell": {"a": 7.804, "b": 8.997, "c": 10.309, "alpha": 73.81, "beta": 73.18, "gamma": 80.04}, "sites": [["N", "2i", 0.1256, 0.347, 0.1791], ["N", "2i", 0.2416, 0.6242, 0.1007], ["H", "2i", 0.0216, 0.1674, 0.3398], ["H", "2i", 0.0309, -0.005, 0.1842], ["H", "2i", 0.1272, 0.1055, 0.9234], ["H", "2i", 0.2314, 0.3658, 0.8339], ["H", "2i", 0.2543, 0.0018, 0.6981], ["H", "2i", 0.2911, 0.8092, 0.1589], ["H", "2i", 0.3643, 0.0474, 0.5158], ["H", "2i", 0.3492, 0.7812, 0.5865], ["H", "2i", 0.395, 0.5436, 0.7847], ["H", "2i", 0.4794, 0.9279, 0.9214], ["H", "2i", 0.4632, 0.2117, 0.2674], ["H", "2i", 0.4768, 0.3652, 0.4529], ["Mn", "2i", 0.0919, 0.5102, 0.3213], ["C", "2i", 0.0714, 0.1118, 0.1399], ["C", "2i", 0.0686, 0.2058, 0.2271], ["C", "2i", 0.128, 0.1715, -0.0035], ["C", "2i", 0.1666, 0.2283, 0.5825], ["C", "2i", 0.187, 0.3185, 0.9455], ["C", "2i", 0.1891, 0.4014, 0.0407], ["C", "2i", 0.2676, 0.5507, -0.0015], ["C", "2i", 0.2806, 0.6201, 0.4965], ["C", "2i", 0.3094, 0.0937, 0.6084], ["C", "2i", 0.3151, 0.7566, 0.0718], ["C", "2i", 0.3716, 0.6076, 0.8639], ["C", "2i", 0.4163, 0.7148, 0.5086], ["C", "2i", 0.4196, 0.8213, 0.9403], ["C", "2i", 0.4496, 0.7444, 0.835], ["O", "2i", 0.0517, 0.2606, 0.6875], ["O", "2i", 0.1763, 0.5593, 0.6102], ["O", "2i", 0.178, 0.2991, 0.4567], ["O", "2i", 0.2847, 0.6077, 0.3772], ["S", "2i", 0.4865, 0.1571, 0.6566]], "relaxed_in": "r²SCAN+rVV10", "starting_structure": "a measured one from the Crystallography Open Database"}, "ground_state": {"method": "r²SCAN+rVV10", "program": "dft", "energy_above_hull_meV_per_atom": 197, "magnetic_order": "antiferromagnetic"}, "notes_on_the_results": {"notes": ["They are fitted to E = −Σ J e·e over pairs of unit vectors, so a positive J favours parallel spins. There are 4 couplings, out to 9.0 Å, which take in those of longer bonds. Of the couplings, 1 is too small to tell from none, and taken as none. The fit misses the energies by 0.02 meV per spin, where those energies span 16 meV per spin.", "All of one atom's couplings add up to: Mn +15.9 meV. In such a sum each counts as positive where it favours this order. In the model, parallel spins lie 16 meV per spin above this order, with the structure held.", "In the model this order is stable against every small turn, so no spiral, canting or other order lies lower.", "In a classical Monte Carlo (UppASD) it is disordered even at a twenty-fifth of the 62 K of mean field, so no ordering temperature or magnons are given. Its couplings of over a twentieth of the strongest join the spins only into small groups.", "The remaining notes are on the crystal's structure and ground state.", "Its volume ends 5% smaller than in the measured structure from which it began. The calculation leaves out thermal and zero-point expansion."]}, "run_times": {"this_property": ["r²SCAN+rVV10 single point, 11 runs (spin-polarised): from 20 s (68 atoms, 18 k-points) to 44 s (136 atoms, 12 k-points) on 16 vCPUs (AMD EPYC), summing to 6.3 min.", "UppASD, classical Heisenberg Monte Carlo temperature scan with the model's ground state and spin waves (2 spins and 3 couplings per cell, supercells of some thousands of spins): 11 s on 16 vCPUs (AMD EPYC).", "Together these used 1.7 vCPU-hours."]}}